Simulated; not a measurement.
{"formula": "ZrCu3Ge2", "space_group": "C2/m", "property": "optical response and colour of a metal", "method": {"name": "r²SCAN", "program": "dft", "known_error": "In our tests on 21 metals, its reflectance near 633 nm missed the measured one by 4 percentage points in the median, but by 19 to 28 in copper, TiN and AuAl₂, and in an earlier test by 38 in VN."}, "notes": ["The spectrum is that of independent particles, without local fields or spin–orbit coupling. The free electrons' damping isn't calculated, but taken as 0.1 eV. The transitions between bands are smeared by 0.1 eV, and their lifetimes, which would smooth peaks and dips, are left out.", "A reflectance is a flat surface's at normal incidence, and the colour is that of its mirror reflection in daylight. They and ε are means over polarisations. The film is free-standing and has that mean ε, and the sunlight is AM1.5G. The sphere is far smaller than the wavelength, and a value for a range is a mean over photon energy.", "r²SCAN puts the filled d bands of Cu too high, so any transitions from them begin too low, in a true metal by some tenths of an eV.", "The lowest plasmon is taken as the first energy at which ε₁ rises through zero with an ε₂ under 2, or under 5 if that zero is sharp. The strongest peak of energy loss can lie far higher. Over 8 eV ε₁ often grazes zero, so the plasmon can be many eV wide, and another zero could have counted. Its energy hasn't been tested against measurement."], "values": {"unscreened_plasma_energy_of_free_electrons_eV": 3.77, "least_unscreened_plasma_energy_over_polarisations_eV": 3.4, "polarisation_of_plasmon_and_onset": "in the direction in which the crystal conducts best", "lowest_plasmon_eV": 16.8, "interband_onset_eV": null, "reflectance_percent": {"450 nm": 49, "550 nm": 52, "633 nm": 52, "650 nm": 51}, "permittivity_at_633_nm": {"ε1": 4.4, "ε2": 21}, "interband_ε2": {"0.5 eV": 52, "0.75 eV": 44, "1 eV": 34, "1.25 eV": 25, "1.5 eV": 22, "2 eV": 21, "3 eV": 16, "5 eV": 10}, "colour_CIELAB": {"L*": 77, "a*": 0, "b*": 2, "C*": 2}, "sunlight_absorbed_by_an_opaque_piece_percent": 44, "daylight_through_a_10_nm_film_percent": 22, "width_of_hyperbolic_range_eV": 0.0, "absorption_of_a_small_sphere_in_water_um2_per_um3": {"400 to 700 nm": 13, "700 to 1350 nm": 5.6}, "mean_interband_ε2_from_800_to_2500_nm": 34}, "structure": {"cell": {"a": 14.483, "b": 3.853, "c": 7.151, "beta": 116.81}, "sites": [["Zr", "4i", 0.142, 0, 0.0614], ["Cu", "4i", 0.0472, 0, 0.3922], ["Cu", "4i", 0.3087, 0, 0.5326], ["Cu", "4i", 0.4009, 0, 0.3129], ["Ge", "4i", 0.2058, 0, 0.7278], ["Ge", "4i", 0.4787, 0, 0.8189]], "relaxed_in": "r²SCAN", "starting_structure": "a calculated one from the Alexandria database"}, "ground_state": {"method": "r²SCAN", "program": "dft", "energy_above_hull_meV_per_atom": 61, "magnetic_order": "none"}, "notes_on_the_results": {"notes": ["The free electrons' plasma energy is 3.77 eV (4.2 along c, 3.7 along b and 3.4 perpendicular to the bc plane). The plasmon is given for light polarised in the direction in which the crystal conducts best. That polarisation's ε₁ first rises through zero at 1.34 eV, but with an ε₂ of 23 that is too damped to count as a plasmon. The lowest zero that is sharp, or has little loss, is the plasmon at 16.80 eV.", "For light polarised in the direction in which the crystal conducts best, the ε₂ of the transitions between bands is already over 1 at 0.3 eV, the lowest energy that is looked at, so no onset is given. A clear window, in which it stays under 1 just above the plasmon, is looked for only where the plasmon lies under 5 eV.", "At 633 nm, depending on the polarisation, the reflectance runs from 49 to 53%, a contrast of 5 points by the unrounded values.", "The absorption of a small sphere of it in water has no strong, clear peak between 0.5 and 5 eV, but rises to 51 μm² per μm³ by 5 eV. The sphere's plasmon needs ε₁ near −3.5 and a small ε₂.", "From 2.83 eV to 3.52 eV, ε₁ is negative for one polarisation and positive for another, and that is the widest of several such stretches. But to count as hyperbolic it has to be larger in size than ε₂ in both, and no such range is 0.05 eV wide. Within that stretch it comes nearest at 3.32 eV, where ε is −1.2 + 17i at 39° from a and 1.0 + 15i at 12° from c."]}, "run_times": {"this_property": ["r²SCAN single point with independent-particle optics (12 atoms, 384 k-points, 163 bands, k·p interpolation between the k-points): 31 s on 16 vCPUs (AMD EPYC)."]}}